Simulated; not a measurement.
{"formula": "Ba4In6O13", "space_group": "Iba2", "property": "elastic stiffness", "method": {"name": "r²SCAN, from the stresses under strains of about 1% with the atoms relaxed, at 0 K", "program": "dft", "known_error": "In our tests of r²SCAN on semiconductors and insulators without moments, the bulk modulus was typically 6% from the measured one (167 crystals), and the shear modulus 4%, mostly too high (57)."}, "notes": ["The constants are the independent ones, in Voigt's notation, with x along a and y in the plane of a and b.", "The first three moduli are a polycrystal's, as Hill's means of Reuss's and Voigt's bounds, and they give the sound speeds and the Debye temperature. The hydrostatic bulk modulus is a single crystal's, in the limit of zero pressure. The minimum conductivity is Cahill's estimate of what vibrations alone would carry in the same solid fully disordered, at high temperature, and isn't the crystal's.", "An elastically stable crystal can still have unstable vibrations.", "The remaining notes are on the crystal's structure and ground state.", "The gap of an oxide of Zn, Cd, In or tetravalent Sn in r²SCAN is often half the real one."], "values": {"bulk_modulus_GPa": 114, "shear_modulus_GPa": 50.5, "young_modulus_GPa": 132, "poisson_ratio": 0.31, "elastically_stable": true, "elastic_constants_GPa": {"C11": 190, "C12": 90.1, "C13": 63.6, "C22": 166, "C23": 83.5, "C33": 195, "C44": 51.3, "C55": 45.9, "C66": 54.0}, "density_g_per_cm3": 6.61, "hydrostatic_bulk_modulus_GPa": 114, "bulk_modulus_bounds_GPa": [114, 114], "shear_modulus_bounds_GPa": [49.8, 51.2], "universal_anisotropy_index": 0.13, "bulk_over_shear_modulus": 2.26, "young_moduli_along_x_y_z_GPa": [139, 107, 150], "linear_compressibilities_along_x_y_z_per_TPa": [2.86, 3.01, 2.91], "longitudinal_sound_speed_km_per_s": 5.24, "transverse_sound_speed_km_per_s": 2.76, "mean_sound_speed_km_per_s": 3.09, "debye_temperature_K": 367, "minimum_lattice_thermal_conductivity_W_per_m_K": 0.95}, "structure": {"cell": {"a": 11.88, "b": 21.009, "c": 5.822}, "sites": [["Ba", "8c", 0.1234, 0.3362, 0], ["Ba", "8c", 0.1313, 0.1559, 0.007], ["In", "8c", 0.1061, 0.4523, 0.5023], ["In", "8c", 0.124, 0.2471, 0.5014], ["In", "8c", 0.1284, 0.0368, 0.5635], ["O", "4a", 0, 0, 0.2895], ["O", "8c", 0.0035, 0.2404, 0.7581], ["O", "8c", 0.0774, 0.4545, 0.8696], ["O", "8c", 0.117, 0.3547, 0.4813], ["O", "8c", 0.1322, 0.1319, 0.4981], ["O", "8c", 0.2195, 0.0351, 0.8968], ["O", "8c", 0.2492, 0.2472, 0.2497]], "relaxed_in": "r²SCAN", "starting_structure": "a calculated one from the Materials Project"}, "ground_state": {"method": "r²SCAN", "program": "dft", "energy_above_hull_meV_per_atom": 32, "magnetic_order": "none"}, "run_times": {"this_property": ["r²SCAN relaxation in a fixed cell for the elastic constants, 7 runs (46 atoms, 80 k-points): from 87 s (4 steps) to 3.4 min (6 steps) on 16 vCPUs (AMD EPYC), summing to 18 min.", "r²SCAN single point for the elastic constants (46 atoms, 80 k-points): 36 s on 16 vCPUs (AMD EPYC).", "Together these used 4.8 vCPU-hours."]}}